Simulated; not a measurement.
{"formula": "Cs3Nd2HoO6", "space_group": "C2/m", "property": "band gap", "method": {"name": "HSE06, without phonons or spin–orbit coupling", "program": "our DFT code", "known_error": "In our tests on six semiconductors with 4f electrons in the core, HSE06's gap was narrower than the measured one, mostly an edge of absorption, by 0.35 eV on average and by up to 0.6."}, "notes": ["Real 4f levels can lie within the gap, and absorb light below it.", "Coordinates of k are in the reciprocal axes of the conventional cell.", "The remaining notes are on the crystal's structure and ground state.", "Nd and Ho are calculated as trivalent, with their 4f electrons held in the core, so those moments and levels are left out. Their PAW files are pslibrary's, regenerated with an added f projector that was set by agreement with VASP."], "structure": {"cell": {"a": 6.278, "b": 10.873, "c": 7.198, "beta": 106.88}, "sites": [["Cs", "2a", 0, 0, 0], ["Cs", "4g", 0, 0.3341, 0], ["Nd", "4h", 0, 0.1668, 0.5], ["Ho", "2d", 0, 0.5, 0.5], ["O", "4i", 0.2354, 0, 0.6685], ["O", "8j", 0.2163, 0.3397, 0.6678]], "relaxed_in": "r²SCAN", "starting_structure": "a calculated one from the Alexandria database"}, "values": {"band_gap_eV": 3.94, "gap_type": "indirect", "valence_top_at": "Γ", "conduction_bottom_at": "zone-boundary point k = (0, 1, 0)", "least_direct_gap_eV": 4.02, "least_direct_gap_at": "zone-boundary point k = (0, 1, 0)"}, "ground_state": {"method": "r²SCAN", "program": "our DFT code", "energy_above_hull_meV_per_atom": 9, "band_gap_eV": 3.04, "magnetic_order_without_4f_moments": "none"}, "run_times": {"this_property": ["Our DFT code, HSE06 single point with band energies (12 atoms, 3×3×3 k-mesh, bands at 8 k-points): 2.5 min on 16 vCPUs (Intel Xeon)."]}}